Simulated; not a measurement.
{"formula": "MgPdF6", "space_group": "R-3", "property": "electric field gradients and quadrupole couplings", "method": {"name": "r²SCAN", "program": "dft", "known_error": "In our tests on 74 crystals, 83 quadrupole couplings of various elements lay typically 10% from the measured ones, and within 25% four times in five, though small ones can be far off."}, "notes": ["The gradients are for atoms at rest. Vzz is the tensor's principal value of largest size. A coupling is the size of eQVzz/h, for the isotope's tabulated quadrupole moment Q (Stone, IAEA, INDC(NDS)-0833, 2021).", "The remaining notes are on the crystal's structure and ground state.", "In our tests on compounds of Rh, Ir, Pd, Pt or Au with oxygen or a halogen, the gap in r²SCAN was typically 30 to 50% narrower than HSE06's, which may itself be too wide."], "values": {"sites": {"Mg": {"Vzz_1e21_V_per_m2": -0.189, "asymmetry": 0.0, "Vzz_axis": "along c", "isotope": "25Mg", "quadrupole_coupling_size_MHz": 0.911, "highest_NQR_line_MHz": 0.273}, "Pd": {"Vzz_1e21_V_per_m2": null}, "F": {"Vzz_1e21_V_per_m2": 22.3, "asymmetry": 0.14}}}, "structure": {"cell": {"a": 4.954, "c": 13.546}, "sites": [["Mg", "3a", 0, 0, 0], ["Pd", "3b", 0, 0, 0.5], ["F", "18f", 0.009, 0.3635, 0.2488]], "relaxed_in": "r²SCAN", "starting_structure": "a measured one from the Crystallography Open Database"}, "ground_state": {"method": "r²SCAN", "program": "dft", "energy_above_hull_meV_per_atom": 0, "magnetic_order": "none"}, "notes_on_the_results": {"notes": ["In 10²¹ V/m², Vzz comes out as +0.37 (asymmetry 0.00) at Pd. That isn't given as a value, since it's what is left of large parts that cancel, on which our codes have disagreed."]}, "run_times": {"this_property": ["r²SCAN single point with electric field gradients (8 atoms, 432 k-points): 6 s on 4 vCPUs (AMD EPYC)."]}}